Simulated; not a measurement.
{"formula": "Ca2InAl", "space_group": "Amm2", "property": "plasma frequency and Fermi velocity", "method": {"name": "r²SCAN", "program": "The DFT code and BoltzTraP2 26.3.1", "known_error": "In our tests on 28 metals, its plasma frequencies missed the measured ones by 13% in the median and were mostly too high, most of all in the magnets Fe and FeSn, at 1.7 and 2.6 times the measured."}, "notes": ["BoltzTraP2 interpolated the bands from 318 irreducible k-points. The sums over the Fermi surface are at 300 K, without spin–orbit coupling. The plasma frequency is Drude's, unscreened. All electrons are taken to have one mean free path λ, which isn't calculated. Correlations that make electrons heavier are left out."], "values": {"plasma_frequency_eV": 4.21, "rms_fermi_velocity_1e5_m_per_s": 6.94, "resistivity_times_mean_free_path_1e-16_ohm_m2": 20.5, "lowest_plasma_frequency_eV": 2.19, "highest_plasma_frequency_eV": 6.41, "resistivity_times_mean_free_path_along_best_axis_1e-16_ohm_m2": 9.92, "resistivity_times_mean_free_path_along_worst_axis_1e-16_ohm_m2": 49.4}, "structure": {"cell": {"a": 4.678, "b": 4.091, "c": 11.999}, "sites": [["Ca", "2a", 0, 0, 0], ["Ca", "2b", 0.5, 0, 0.2999], ["In", "2a", 0, 0, 0.7183], ["Al", "2b", 0.5, 0, 0.5801]], "relaxed_in": "r²SCAN", "starting_structure": "a calculated one from the Alexandria database"}, "ground_state": {"method": "r²SCAN", "program": "dft", "energy_above_hull_meV_per_atom": 52, "magnetic_order": "none"}, "notes_on_the_results": {"notes": ["The plasma frequency is 6.41 eV along b, 2.72 along a and 2.19 along c, with a root mean square of 4.21. On their own k-mesh, these sums have 0.40 states per eV and atom at the Fermi level.", "The resistivity times λ is 9.92 × 10⁻¹⁶ Ω m² along b, 39.2 along a and 49.4 along c, with a harmonic mean of 20.5."]}, "run_times": {"this_property": ["r²SCAN single point with band energies, 3 runs (4 atoms, 420 k-points): from 12 s (bands at 122 k-points) to 18 s (bands at 320 k-points) on 4 vCPUs (AMD EPYC), summing to 48 s.", "BoltzTraP2, band interpolation and Boltzmann transport, 2 runs (4 atoms, 5 bands): 6 s (122 irreducible k-points) and 6 s (318 irreducible k-points) on 4 vCPUs (AMD EPYC).", "Together these used 4.0 vCPU-minutes."]}}